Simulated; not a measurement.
{"material": "amorphous Al₇₇Si₁₂B₁₁ oxynitride with 33% N", "family": "silicate glasses and oxynitrides", "design": {"base": "Al", "second": "Si", "second_percent": 12, "third": "B", "third_percent": 11, "fourth": null, "fourth_percent": 0, "nitrogen": 33}, "nominal_atomic_percent": {"Al": 32.92, "B": 4.7, "N": 18.89, "O": 38.36, "Si": 5.13}, "method": "One cell of this glass, which learned potentials quenched from the melt and DFT then relaxed. One cell's values scatter about the glass's. Springs kept the hot anions from pairing. So fast a quench leaves more disorder than a real glass has, and the composition may really crystallise or unmix. VASP then calculated the cells in r²SCAN+rVV10 at one k-point, without spin. A cell counts as relaxed if no force is over 0.15 eV/Å. A learned potential proposes how the ions follow a strain or a field, and directions in which it slides are pinned. That can leave one cell's modulus a fifth too high. The moduli are Voigt's averages, an upper bound. Neighbours are counted within 1.32 times the cation's usual distance to its three nearest anions, and their means are over the cations. The mean bond length averages each kind of bond's median. The formation energy is from the elements' crystals and molecules, whose runs had their own cutoff and k-meshes, with no correction. The electrons' responses are plain r²SCAN's. The spectrum is of independent electrons on a finer mesh, with the empty bands raised by HSE06's shift. Tauc's line is fitted where α is 30,000 to 200,000 per cm, and no gap is given where it ends well below the cells' lowest transitions. The index is at 633 nm, from ε∞ in a finite field, with that spectrum's dispersion.", "check_against_measurements": {"summary": "Against measurements on dense films and bulk glasses of oxides and oxynitrides, this method's mean error, and its root-mean-square error in a change, were: density 1% low and 5% (45 cases); Young's modulus 18% low and 21% (29 cases); index 1% high and 3% (34 cases); dielectric constant κ 3% low and 37% (76 cases); Tauc gap 13% low and 23% (31 cases, and 1 with no value). Over amorphous materials of all sorts, they were 1% high and 2% for 50 bond lengths, and 1% high and 13% for 53 coordination numbers. No formation energy or thermal conductivity was compared.", "properties": {"density": {"bar": "met", "least_change_taken_as_resolved": "12%"}, "Young's modulus": {"bar": "missed, with an error in a change of 21% (23% among films), against a bar of 11% and 64% for predicting no change", "least_change_taken_as_resolved": "26%"}, "refractive index": {"bar": "missed, with an error in a change of 4.1% among films, against a bar of 3.5% and 19% for predicting no change", "least_change_taken_as_resolved": "7%"}, "dielectric constant κ": {"bar": "missed, with an error in a change of 37% (45% among films), against a bar of 15% and 90% for predicting no change", "least_change_taken_as_resolved": "57%"}, "Tauc gap": {"bar": "missed, with an error in a change of 23%, against a bar of 9% and 39% for predicting no change", "least_change_taken_as_resolved": "26%"}, "mean bond length": {"bar": "missed, with an error in a change of 2.7% among films, against a bar of 2% and 22% for predicting no change", "least_change_taken_as_resolved": "4%"}, "mean coordination number": {"bar": "missed, with an error in a change of 13% (15% among films), against a bar of 10% and 69% for predicting no change", "least_change_taken_as_resolved": "17%"}}}, "atoms_in_the_cell": {"Al": 32, "B": 5, "N": 19, "O": 37, "Si": 5}, "density_g_per_cm3": 2.918, "youngs_modulus_gpa": 146.914, "mean_coordination": 4.071, "mean_bond_length_angstrom": 1.775, "formation_energy_ev_per_atom": -2.402, "static_dielectric_constant": 7.638, "refractive_index": 1.786, "tauc_gap_ev": 4.325, "bulk_modulus_gpa": 119.541, "shear_modulus_gpa": 56.716, "electronic_dielectric_constant": 3.117, "hse06_gap_between_levels_at_gamma_ev": 4.124, "failures": [], "structure_from_the_learned_potential": {"cubic_cell_side_angstrom": 10.289, "positions_angstrom": {"Al": [[7.903, 6.573, 1.68], [1.762, 3.999, 9.24], [2.498, 8.109, 3.222], [0.221, 1.25, 9.971], [4.048, 8.302, 9.069], [2.895, 0.528, 9.113], [1.312, 8.848, 0.207], [8.814, 0.818, 7.709], [0.681, 6.343, 1.237], [5.785, 10.019, 7.433], [6.538, 1.146, 2.681], [4.114, 2.06, 6.247], [8.399, 8.43, 6.413], [5.528, 7.595, 6.372], [8.947, 4.676, 3.448], [0.819, 8.886, 7.779], [9.522, 1.504, 2.778], [9.19, 6.746, 9.007], [2.717, 6.163, 7.105], [3.207, 4.292, 1.189], [9.869, 6.94, 4.229], [8.006, 5.375, 6.465], [4.096, 9.934, 4.536], [9.726, 2.24, 5.325], [6.881, 2.259, 5.733], [2.063, 1.634, 1.72], [8.958, 9.708, 1.19], [0.683, 4.625, 6.258], [4.095, 9.689, 1.248], [7.767, 2.052, 10.262], [4.763, 6.912, 1.885], [3.614, 5.54, 4.617]], "B": [[5.684, 0.429, 9.957], [5.594, 4.215, 7.196], [9.619, 9.702, 4.068], [1.819, 8.118, 5.344], [6.838, 8.605, 2.594]], "N": [[10.072, 9.794, 10.14], [9.203, 8.569, 4.774], [4.908, 5.254, 0.963], [5.893, 4.909, 8.434], [7.762, 6.399, 10.188], [4.204, 1.503, 4.464], [2.437, 9.201, 4.773], [9.605, 6.177, 2.51], [0.838, 2.834, 6.244], [7.215, 3.711, 0.171], [0.259, 0.297, 7.322], [1.558, 2.128, 9.048], [2.542, 0.199, 0.792], [8.693, 5.14, 8.119], [5.625, 2.712, 2.239], [4.663, 0.01, 9.072], [2.918, 3.012, 2.384], [9.397, 5.342, 5.218], [2.288, 8.988, 8.906]], "O": [[5.568, 0.346, 1.054], [9.87, 9.821, 2.682], [7.22, 7.031, 6.215], [1.712, 7.673, 6.668], [3.654, 6.41, 8.762], [5.223, 9.249, 5.763], [4.242, 6.485, 6.017], [8.132, 1.139, 1.583], [6.545, 9.721, 3.224], [1.296, 7.232, 4.343], [3.534, 6.545, 3.13], [6.297, 7.315, 2.679], [1.591, 4.883, 0.634], [0.297, 7.109, 10.013], [4.392, 8.048, 0.554], [7.283, 1.816, 4.135], [2.906, 1.149, 7.177], [4.544, 4.198, 4.159], [7.627, 9.833, 7.196], [6.657, 4.079, 6.248], [4.368, 3.699, 6.922], [9.802, 0.737, 4.466], [9.536, 7.929, 7.697], [1.674, 7.812, 1.667], [2.197, 5.234, 5.584], [5.715, 1.432, 6.765], [6.863, 0.836, 9.436], [7.861, 8.471, 1.652], [9.571, 3.057, 3.654], [7.332, 4.92, 2.551], [4.036, 9.097, 2.879], [0.358, 1.888, 1.424], [5.464, 8.208, 7.997], [3.518, 3.947, 9.657], [9.089, 1.906, 9.162], [8.434, 2.101, 6.513], [1.431, 5.091, 7.904]], "Si": [[4.578, 5.206, 9.452], [7.464, 4.986, 9.299], [4.314, 2.803, 3.365], [6.278, 4.074, 1.541], [1.303, 1.639, 7.319]]}}, "structure_relaxed_by_dft": {"cubic_cell_side_angstrom": 10.292, "positions_angstrom": {"Al": [[7.904, 6.572, 1.674], [1.751, 4.0, 9.24], [2.499, 8.104, 3.235], [0.226, 1.265, 9.976], [4.043, 8.299, 9.073], [2.903, 0.531, 9.121], [1.322, 8.86, 0.217], [8.811, 0.818, 7.721], [0.672, 6.35, 1.238], [5.79, 10.025, 7.437], [6.55, 1.146, 2.676], [4.11, 2.056, 6.257], [8.4, 8.432, 6.421], [5.528, 7.601, 6.37], [8.942, 4.672, 3.447], [0.814, 8.891, 7.8], [9.54, 1.497, 2.775], [9.185, 6.75, 9.013], [2.71, 6.168, 7.107], [3.197, 4.316, 1.196], [9.865, 6.937, 4.23], [8.005, 5.375, 6.463], [4.097, 9.942, 4.542], [9.722, 2.233, 5.319], [6.882, 2.261, 5.734], [2.079, 1.645, 1.727], [8.961, 9.709, 1.179], [0.686, 4.62, 6.249], [4.106, 9.686, 1.269], [7.777, 2.049, 10.267], [4.762, 6.921, 1.891], [3.623, 5.534, 4.625]], "B": [[5.694, 0.426, 9.955], [5.587, 4.214, 7.197], [9.63, 9.698, 4.072], [1.809, 8.139, 5.355], [6.853, 8.608, 2.601]], "N": [[10.087, 9.81, 10.14], [9.201, 8.57, 4.779], [4.913, 5.258, 0.96], [5.884, 4.901, 8.44], [7.746, 6.408, 10.184], [4.203, 1.51, 4.467], [2.448, 9.206, 4.786], [9.598, 6.176, 2.511], [0.838, 2.829, 6.236], [7.22, 3.71, 0.168], [0.251, 0.293, 7.317], [1.568, 2.126, 9.046], [2.56, 0.208, 0.8], [8.69, 5.146, 8.122], [5.621, 2.704, 2.23], [4.675, 0.03, 9.062], [2.913, 3.038, 2.4], [9.402, 5.337, 5.214], [2.293, 8.998, 8.917]], "O": [[5.579, 0.335, 1.057], [9.866, 9.818, 2.678], [7.218, 7.034, 6.215], [1.712, 7.678, 6.678], [3.648, 6.413, 8.765], [5.231, 9.256, 5.762], [4.242, 6.487, 6.023], [8.143, 1.145, 1.582], [6.559, 9.728, 3.226], [1.281, 7.252, 4.337], [3.533, 6.539, 3.135], [6.303, 7.313, 2.685], [1.578, 4.891, 0.631], [0.282, 7.122, 10.024], [4.399, 8.054, 0.555], [7.29, 1.815, 4.135], [2.902, 1.141, 7.18], [4.574, 4.208, 4.158], [7.628, 9.833, 7.204], [6.661, 4.074, 6.254], [4.359, 3.697, 6.92], [9.841, 0.734, 4.464], [9.537, 7.929, 7.7], [1.678, 7.815, 1.67], [2.195, 5.238, 5.576], [5.716, 1.435, 6.771], [6.893, 0.814, 9.447], [7.869, 8.469, 1.648], [9.564, 3.054, 3.649], [7.334, 4.916, 2.545], [4.043, 9.084, 2.894], [0.371, 1.896, 1.424], [5.449, 8.215, 7.994], [3.504, 3.957, 9.671], [9.1, 1.917, 9.163], [8.435, 2.085, 6.511], [1.433, 5.087, 7.898]], "Si": [[4.573, 5.208, 9.458], [7.461, 4.988, 9.298], [4.318, 2.81, 3.37], [6.274, 4.07, 1.537], [1.296, 1.635, 7.315]]}}, "run_times": ["melt and quench on the learned potential PET-MAD-S 1.6 (with VASP's single points, to correct its pressure), 6 runs (96 to 103 atoms): 3,891 to 6,661 s each on 4 vCPUs (AMD EPYC, Intel Xeon).", "r²SCAN+rVV10 relaxation in VASP, 6 runs (96 to 103 atoms): 209 to 370 s each on 16 vCPUs (AMD EPYC, Intel Xeon).", "r²SCAN response to a field in VASP, 4 runs (96 to 103 atoms): 714 to 1,274 s each on 16 vCPUs (AMD EPYC).", "r²SCAN+rVV10 force constants in VASP, 4 runs (96 to 103 atoms): 377 to 816 s each on 16 vCPUs (AMD EPYC).", "r²SCAN+rVV10 elastic constants in VASP, 6 runs (96 to 103 atoms): 508 to 796 s each on 16 vCPUs (AMD EPYC).", "HSE06 levels in VASP, 4 runs (96 to 103 atoms): 74 to 107 s each on 16 vCPUs (AMD EPYC).", "r²SCAN optical spectrum in VASP, 4 runs (96 to 103 atoms): 290 to 489 s each on 16 vCPUs (AMD EPYC)."]}